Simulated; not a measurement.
{"formula": "Sr6SeS5", "space_group": "C2/m", "property": "point defect", "of": {"defect": "interstitial H"}, "method": {"name": "r²SCAN+rVV10 supercell at one k-point, searched from several starting structures in PBEsol, corrected for its size, and set against HSE06's band edges", "program": "VASP 6.6.1, with our DFT code for the band edges and the permittivity, and pydefect 0.10.1 for the correction", "known_error": "Hydrogen's levels were 0.07 eV from measured ones on average in eight semiconductors, though in wide gaps it came out deep where a shallow state is also seen; formation energies were 0.5 eV off for Schottky and Frenkel pairs, nearly all in halides, and a like calculation of neutral oxygen vacancies was 0.8 eV off."}, "notes": ["Charges from +1 to −1 were calculated, in a supercell of 48 atoms whose images lie 11.3 Å apart. There, at one mean-value k-point, away from Γ, VASP relaxed twelve defect structures with PBEsol, and then, with r²SCAN+rVV10, the best at each charge that the defect held. A relaxation stops, often at its first step in the second functional, once it is predicted to gain under 4 meV more in the first or 8 meV in the second, and that gain is counted. One that runs out of steps may have up to 50 meV left. The size correction (after Kumagai and Oba) uses a static permittivity of 10.3.", "H₂ is taken as no richer than at 1000 K and 1 bar, and all else is at 0 K. Steam and hydrogen's other gaseous compounds are counted only as solids at 0 K, so in a crystal that hydrogen reduces easily the true formation energy is higher.", "Only its likeliest places were calculated, so a lower one may have been missed. Only the nearest neighbours are listed, so longer bonds may be left out. HSE06 often makes so wide a gap too narrow, by a few tenths of an eV or, in the widest, by over 2 eV, so levels may lie further from one edge or both than is given, and one just inside the true gap may be missed. The edges' error also passes into the formation energies of charged states, and of those with a shallow or localised carrier.", "The remaining notes are on the crystal's structure and ground state.", "The gap in r²SCAN+rVV10 is typically 20 to 30% too narrow, by our tests."], "values": {"host_band_gap_eV": 3.35, "stable_charges": [1, -1], "transition_levels": [{"charges": "+1/-1", "above_valence_band_eV": 2.05, "below_conduction_band_eV": 1.31}], "formation_energy_with_fermi_level_at_valence_band_top_eV": {"+1": 0.02, "-1": 4.12}, "formation_energy_with_fermi_level_in_mid_gap_eV": 1.7, "growth_for_these_energies": {"favours_the_defect": "most", "chemical_potentials_from_elements_at_0_K_eV": {"H": -0.71}, "in_equilibrium_with": ["H₂ gas at 1000 K and 1 bar"]}}, "structure": {"cell": {"a": 7.416, "b": 12.844, "c": 7.414, "beta": 109.48}, "sites": [["Sr", "4i", 0.2543, 0, 0.7466], ["Sr", "8j", 0.2464, 0.3306, 0.7477], ["Se", "2a", 0, 0, 0], ["S", "2d", 0, 0.5, 0.5], ["S", "4g", 0, 0.3333, 0], ["S", "4h", 0, 0.1659, 0.5]], "relaxed_in": "r²SCAN+rVV10", "starting_structure": "a calculated one from the Alexandria database"}, "ground_state": {"method": "r²SCAN+rVV10", "program": "our DFT code", "energy_above_hull_meV_per_atom": 4, "magnetic_order": "none"}, "notes_on_the_results": {"notes": ["Aligned by the mean electrostatic potential, HSE06's valence-band top lies 0.38 eV below r²SCAN+rVV10's, and its conduction-band bottom 0.21 eV above r²SCAN+rVV10's, whose gap is 2.76 eV with the supercell's settings. Unless it is said below, a deep level stays put while those edges move, so its depth changes by that edge's shift.", "The level (+1/−1) takes more than one electron at once (negative U), and there the charge 0 lies 0.24 eV higher with its electron self-trapped (and its self-interaction taken out).", "At a charge of +1, it has 1 S at 1.36 Å. At a charge of −1, it has 4 Sr at 2.41 Å and 4 S at 2.83 Å.", "The following capture's numbers are only for information, and aren't settled, since one of its two states is never stable. At a charge of 0 the defect can capture a hole from the valence-band top, which frees 2.29 eV. The atoms then move, by 3.4 amu^½ Å in mass-weighted distance, and give 1.44 eV to phonons, so the emission peaks at 0.85 eV. Of that relaxation, 0.20 eV is the correction for the cell's size, mostly for the ions' polarisation beyond it. The motion and its forces are only those within the cell. By the forces that set off that motion, the phonons' mean energy is 104 meV, and so the Huang–Rhys factor is 14. That makes the band 0.91 eV wide at half its height in the cold, and 0.93 eV at 300 K. The two states' parabolas cross 0.13 eV up, which is the classical barrier to capture without light. Any error in HSE06's gap passes into these energies. This capture is at the level (+1/0), 2.29 eV above the valence-band top and 1.07 eV below the conduction-band bottom. That isn't among the levels above, since the state at a charge of 0 misses being stable by 0.24 eV where it comes nearest. In that state the electron traps itself. 38% of its orbital is on one S, with 26% on one H and 6% on one Se, up to 4.4 Å away. The S's bond to H, of 1.36 Å, lengthens by 0.39 Å, and its 6 bonds to Sr, of 3.14 to 3.19 Å, shorten by between 0.05 and 0.15 Å.", "With the Fermi level at the valence-band top, the formation energy is 2.31 eV at a charge of 0. By these runs that charge is never stable."]}, "run_times": {"this_property": ["Our DFT code, r²SCAN single point, 2 runs (12 atoms): 9 s (3×3×3 k-mesh) and 21 s (5×5×5 k-mesh) on 4 vCPUs (AMD EPYC).", "Our DFT code, r²SCAN single point with band energies (12 atoms, 3×3×3 k-mesh, bands at 77 k-points): 9 s on 16 vCPUs (AMD EPYC).", "Our DFT code, r²SCAN single point with band energies, 2 runs (12 atoms, 3×3×3 k-mesh): 11 s (bands at 17 k-points) and 13 s (bands at 18 k-points) on 4 vCPUs (AMD EPYC).", "Our DFT code, HSE06 single point with band energies, 2 runs (12 atoms, 3×3×3 k-mesh): 45 s (bands at 3 k-points) and 54 s (bands at 1 k-point) on 16 vCPUs (AMD EPYC).", "Our DFT code, r²SCAN single point with band energies (12 atoms, 4×4×4 k-mesh, bands at 4 k-points): 11 s on 4 vCPUs (AMD EPYC).", "Our DFT code, r²SCAN DFPT Γ-point phonons, permittivity and Born charges with their ground state (12 atoms, 3×3×3 k-mesh, further k-points of its own for the field's response): 36 s on 16 vCPUs (AMD EPYC).", "pydefect, finite-size charge corrections, 16 runs: 2 s each on 4 vCPUs, summing to 32 s.", "Its runs, timed or not, include those on the perfect crystal, and any on an element, but not those behind its hull of competing phases."]}}